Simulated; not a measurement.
{"formula": "Ni2Cu3Al", "space_group": "Cmmm", "property": "Bader charges", "method": {"name": "r²SCAN, with Bader's analysis of the density", "program": "our DFT code", "known_error": "In our tests on over 100 crystals, our DFT code's and VASP's mean charges of an element differed by 0.01 e in the median, and by about 0.3 e at most, in perchlorates, where our DFT code's match a calculation with all the electrons."}, "notes": ["Sites are numbered by element in the order of the structure's list, and are given only where an element's atoms differ by 0.05 e or more.", "A Bader charge is not an oxidation state: in a salt it's usually smaller, and in an alloy it also counts how the atoms share the space.", "Our own script averages the atoms' charges, and gives any maximum of the density on a bond between two like atoms of a non-metal or metalloid to those atoms.", "Electrons between the atoms, as in an electride, count as an atom's unless the density has a maximum there."], "values": {"mean_charges_e": {"Ni": -0.48, "Cu": -0.3, "Al": 1.88}, "charges_of_unlike_sites_e": {"Cu1": -0.49, "Cu2": -0.21}, "mean_basin_volumes_Å3": {"Ni": 12.8, "Cu": 12.2, "Al": 5.8}}, "structure": {"cell": {"a": 3.676, "b": 10.554, "c": 3.505}, "sites": [["Ni", "4i", 0, 0.335, 0], ["Cu", "2a", 0, 0, 0], ["Cu", "4j", 0, 0.1694, 0.5], ["Al", "2c", 0.5, 0, 0.5]], "relaxed_in": "r²SCAN", "starting_structure": "a calculated one from the Alexandria database"}, "ground_state": {"method": "r²SCAN", "program": "our DFT code", "energy_above_hull_meV_per_atom": 61, "magnetic_order": "none"}, "run_times": {"this_property": ["Our DFT code, r²SCAN single point with Bader charges (6 atoms, 1,350 k-points): 27 s on 4 vCPUs (AMD EPYC)."]}}